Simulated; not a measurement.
{"formula": "GaPoCl", "space_group": "Pnnm", "property": "Bader charges", "method": {"name": "r²SCAN+rVV10, with Bader's analysis of the density", "program": "our DFT code", "known_error": "In our tests on over 100 crystals, our DFT code's and VASP's mean charges of an element differed by 0.01 e in the median, and by about 0.3 e at most, in perchlorates, where our DFT code's match a calculation with all the electrons."}, "notes": ["A Bader charge is not an oxidation state: in a salt it's usually smaller, and in an alloy it also counts how the atoms share the space.", "Our own script averages the atoms' charges, and gives any maximum of the density on a bond between two like atoms of a non-metal or metalloid to those atoms.", "The values leave out spin–orbit coupling.", "The remaining notes are on the crystal's structure and ground state.", "Nearly all the compounds of Po from which the hull is built are copies of like elements' compounds, so a missing competing phase is likelier than usual.", "Without spin–orbit coupling, the gap in r²SCAN+rVV10 of a compound of Pb, Bi or Po can be far wider than the real one, as it is in PbTe and Bi₂Te₃.", "With spin–orbit coupling a gap in r²SCAN+rVV10 is usually too narrow, so it needn't be nearer the real one than the gap without."], "values": {"mean_charges_e": {"Ga": 0.76, "Po": -0.12, "Cl": -0.65}, "mean_basin_volumes_Å3": {"Ga": 17.9, "Po": 39.8, "Cl": 31.6}}, "structure": {"cell": {"a": 5.916, "b": 14.329, "c": 4.215}, "sites": [["Ga", "4g", 0.0072, 0.1879, 0], ["Po", "4g", 0.2298, 0.3536, 0], ["Cl", "4g", 0.2603, 0.0736, 0]], "relaxed_in": "r²SCAN+rVV10", "starting_structure": "a guess, made by putting other elements into another crystal's structure, with its cell estimated from like compounds, by learned potentials and a fit to DFT's volumes"}, "ground_state": {"method": "r²SCAN+rVV10", "program": "our DFT code", "energy_above_hull_meV_per_atom": 0, "magnetic_order": "none"}, "run_times": {"this_property": ["Our DFT code, r²SCAN+rVV10 single point with Bader charges (12 atoms, 112 k-points): 62 s on 4 vCPUs (Intel Xeon)."]}}